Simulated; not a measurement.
{"material": "amorphous Hf₃₇La₃₁Al₂₅Ba₇ oxide", "nominal_atomic_percent": {"Al": 9.43, "Ba": 2.64, "Hf": 13.96, "La": 11.7, "O": 62.26}, "how_its_cells_were_made": "The learned potential PET-MAD-S 1.6 cooled 6 melts of about 101 atoms (starting temperature 4200 to 4500 K) at 93 to 99 K/ps, with its pressure corrected to DFT's, to 45% of their starting temperature, and then to 300 K in a few ps. VASP, in r²SCAN+rVV10 without spin, then relaxed each glass's atoms and volume at 0 K. Springs kept the hot anions from pairing. So fast a quench leaves more disorder than a real glass has, and the composition may really crystallise or unmix.", "cell": "Number 1 of 6. One cell's values scatter about the glass's.", "atoms_in_the_cell": {"Al": 10, "Ba": 3, "Hf": 14, "La": 12, "O": 64}, "structure": {"method": "A learned potential's quench, last relaxed in r²SCAN+rVV10 by our DFT code.", "cubic_cell_side_angstrom": 11.256, "positions_angstrom": {"Al": [[10.96, 3.4, 2.78], [6.07, 7.22, 2.88], [3.72, 7.73, 1.01], [8.58, 11.21, 6.56], [8.36, 8.96, 1.06], [2.02, 11.1, 7.41], [10.92, 7.54, 0.43], [1.67, 1.59, 0.81], [6.43, 1.01, 10.5], [6.43, 7.66, 11.11]], "Ba": [[3.87, 10.21, 9.98], [7.77, 3.15, 8.33], [10.84, 4.06, 6.11]], "Hf": [[2.09, 6.22, 6.82], [4.16, 2.69, 11.21], [7.55, 9.67, 4.4], [0.96, 8.46, 8.25], [3.1, 2.87, 3.22], [9.17, 6.07, 3.01], [1.89, 5.27, 10.45], [1.33, 9.93, 1.9], [4.9, 4.24, 5.95], [2.4, 2.61, 8.42], [7.23, 9.51, 8.48], [3.25, 0.01, 4.04], [10.51, 3.57, 11.07], [8.09, 2.55, 4.52]], "La": [[9.57, 0.6, 1.74], [7.14, 4.13, 0.95], [11.16, 8.44, 4.76], [9.12, 6.49, 9.47], [7.84, 6.42, 6.13], [1.97, 6.02, 2.94], [4.02, 8.43, 5.34], [10.62, 10.98, 9.84], [5.2, 0.85, 6.57], [6.02, 0.76, 2.36], [11.24, 0.65, 5.22], [4.88, 6.39, 8.78]], "O": [[9.15, 5.17, 7.61], [2.49, 1.71, 10.44], [0.03, 5.78, 11.22], [10.13, 2.31, 3.88], [0.13, 2.42, 1.37], [2.25, 9.54, 3.73], [7.59, 8.85, 10.48], [8.82, 7.79, 4.15], [1.53, 10.26, 8.97], [0.69, 9.94, 6.66], [4.91, 0.78, 0.13], [2.72, 6.33, 0.66], [7.66, 2.51, 2.59], [5.13, 10.33, 4.04], [8.81, 4.32, 10.45], [8.29, 7.92, 7.82], [10.98, 6.2, 3.79], [0.18, 7.11, 6.91], [9.06, 1.66, 6.31], [8.71, 4.67, 4.57], [7.49, 0.58, 4.4], [11.03, 8.17, 9.97], [9.34, 10.15, 5.36], [4.99, 3.04, 1.75], [8.96, 10.73, 8.2], [6.29, 7.91, 4.53], [1.84, 4.29, 7.22], [7.56, 0.64, 0.47], [0.78, 3.66, 9.74], [3.81, 4.44, 4.21], [3.42, 0.8, 8.14], [4.51, 1.67, 4.17], [2.76, 8.17, 7.41], [6.71, 8.14, 1.5], [4.33, 7.25, 2.61], [9.26, 7.31, 1.15], [6.34, 0.17, 8.96], [9.79, 4.38, 1.85], [2.08, 7.06, 4.97], [8.0, 10.04, 2.51], [2.99, 9.29, 0.98], [7.07, 5.79, 2.67], [3.54, 4.16, 9.81], [9.88, 1.79, 10.54], [1.97, 1.57, 4.48], [9.8, 9.85, 0.54], [4.74, 7.79, 10.84], [1.03, 1.42, 7.43], [0.74, 0.07, 0.55], [0.64, 8.05, 1.79], [1.98, 6.53, 8.98], [11.14, 10.63, 3.24], [1.21, 3.9, 3.49], [4.13, 3.0, 7.2], [6.25, 5.14, 7.26], [3.22, 10.76, 6.03], [4.08, 6.08, 6.48], [2.71, 0.77, 2.13], [6.79, 6.12, 10.38], [6.11, 2.8, 10.35], [5.54, 8.53, 8.17], [6.48, 2.98, 5.69], [6.98, 10.35, 6.48], [2.53, 3.28, 1.2]]}}, "density": {"method": "The volume that VASP's r²SCAN+rVV10 gave after the learned potential's quench.", "known_error": "It was 4% from the measured density (root mean square) in 45 oxide glasses and dense films.", "g_per_cm3": 6.84}, "thermal_conductivity": {"method": "Calculated by the harmonic theory of Allen and Feldman, in r²SCAN+rVV10 without spin, by our plane-wave PAW DFT code. That relaxed the cell's atoms again at its volume, to 0.003 eV/Å, and found its force constants by perturbation theory, at 500 eV and Γ. They were interpolated to 4×4×4 wavevectors, with the long-ranged forces of the Born charges. A mode's diffusivity sums its couplings to the others by the heat flux, and we gave that sum's delta function a Gaussian's standard deviation of 1 meV, which is four spacings of the lower half of the modes. The modes have Bose–Einstein statistics, and the structure is frozen at every temperature. Anharmonicity, the long free paths of sound waves, any electrons' heat and a film's interfaces are left out.", "known_error": "It usually reads low, and it failed its check on films. For about 55 bulk oxide glasses at room temperature, it gave a median 0.8 of the measured value, and 0.65 to 1.1 for eight in ten. About a quarter of those were measured as diffusivities, which we multiplied by our own heat capacities. For 19 oxide and nitride films the median was 0.8 too, but that range was 0.5 to 1.6, and it predicted the changes between one laboratory's films no better than assuming none. In–Zn and In–Ga–Zn oxides read 0.45 to 0.75, and no oxide of Hf or Zr could be checked. Other temperatures are nearly unchecked, and the cold values can be much lower still, as Si₃N₄'s was at 100 K.", "cautions": ["Some of these results are doubtful; see the notes after them."], "at_300_k_w_per_m_k": 0.8, "along_x_y_and_z_at_300_k_w_per_m_k": [0.783, 0.863, 0.754], "by_temperature_w_per_m_k": {"100 K": 0.418, "150 K": 0.564, "200 K": 0.671, "250 K": 0.746, "300 K": 0.8, "400 K": 0.866, "500 K": 0.902, "600 K": 0.924}, "notes_on_the_results": {"cautions": ["In this cell, some interpolated modes away from Γ are imaginary, and are left out."]}}, "dielectric_response": {"method": "Perturbation theory in r²SCAN+rVV10 by our DFT code, on a shifted 2×2×2 mesh, with the ions' part from the harmonic modes at Γ. One soft mode can dominate that part in a cell.", "known_error": "These weren't themselves checked against measurements. In 356 oxide cells both constants were a median 2% above those of a method in VASP, whose static constant erred by about 25% against measured oxides. That one was 1.6 to 1.8 times too high for five of nine films with much La or Zr, and only 0.4 to 0.6 of the four highest measured constants, those of Nb₂O₅, SrTa₂O₆, LaLuO₃ and a bismuth borate.", "electronic_dielectric_constant": 3.94, "static_dielectric_constant": 21.8, "mean_born_charges_e": {"Al": 2.81, "Ba": 2.79, "Hf": 4.74, "La": 4.12, "O": -2.38}}, "run_times": ["r²SCAN+rVV10 relaxation, perturbation theory with a field and Allen–Feldman sums in our DFT code (103 atoms): 768 s on 16 vCPUs (AMD EPYC)."]}